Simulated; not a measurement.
{"step": "hfac* + HCOOH* → Hhfac* + HCOO*", "abbreviations": {"Hhfac": "hexafluoroacetylacetone (enol), C5H2O2F6", "hfac": "hexafluoroacetylacetonate, C5HO2F6"}, "face": "Rh(100)", "about": "Part of a network of reactions for the thermal atomic layer deposition of Rh on itself. The slab was cut from the crystal at rev-vdW-DF2's lattice (a = 3.811 Å), and is 7.6 Å thick, with its lowest 60% of atoms held. In rev-vdW-DF2 its surface energy is 14% above that of the lowest face that was tried, (111). In rev-vdW-DF2's tests of this slab with Cl, CO and an adatom, a finer k-mesh than the energies' moved an energy of adsorption by up to 0.01 eV (0.6%), a wider cell (where the site was the same) by 0.007 eV (0.4%), and more held layers by 0.02 eV (1.1%), where the percentages are of those energies' mean size.", "method": "Plane-wave PAW DFT in our DFT code. rev-vdW-DF2 made the structures and vibrations, from starts that learned potentials proposed, and r²SCAN+rVV10, optB88-vdW and RPBE are single points on those structures. optB88-vdW is close kin to rev-vdW-DF2, so their agreement shows little, and RPBE has no dispersion, so it binds large fragments too weakly. A star marks what is adsorbed. Each fragment is alone in its cell on a clean face, where a film that grows is crowded and rough. Energies are electronic, with no zero-point energy unless they say so. The slab is Rh125, with its lowest 75 atoms held, in a cell of 1.82 nm² by 25 Å, with a dipole correction. Its k-mesh is 2×2 shifted for structures and 3×3 shifted for energies, which are extrapolated from a Gaussian smearing of 0.2 eV. Each energy had a search for lower electronic states. rev-vdW-DF2's also tested for a magnet, and the other methods have spin only where it found one. Wavenumbers are with the slab held still, so by the reduced mass the stretch of a bond to one of its atoms is too low, by up to about half where that atom is much the lighter. Reactants and products are each at their lowest found, and apart, from runs that aren't among those timed here. Atoms count as bonded within 1.22 times the sum of their covalent radii plus 0.1 Å, and hollows of different stacking aren't told apart.", "search": "The learned potential PET-MAD began 18 scans and 40 guesses with the bonds half made, and refined the lowest, which it also tried at 24 other places. Another learned potential climbed from 32 copies of the lowest tops. DFT tried 3 of the lowest paths, and a lower one may exist. Moves between sites and conformers are taken to be faster than the step. One calculator jumped between all these structures, which is the likely cause of any warning on its trajectory's energy.", "known_errors": ["Against 15 barriers of small molecules on Ru, Rh, Ir and NiAl, derived from measurements (three are those of functionals that match molecular beams, one of them RPBE), the mean absolute error was 0.41 eV (46% of the mean size) in rev-vdW-DF2, 0.50 (55%) in r²SCAN+rVV10, 0.35 (39%) in optB88-vdW and 0.16 (18%) in RPBE. On average rev-vdW-DF2 put the 7 from the gas 0.56 eV (77%) too low, the 5 splittings on the surface 0.29 eV (31%) too low and the 3 recombinations 0.28 eV (22%) too high. In rev-vdW-DF2, 29 differences between them of over 0.2 eV (0.87 on average) were 58% off, and 86% had the right sign. So rev-vdW-DF2 missed our pass mark (0.2 eV and 25%, with differences under 50% off and 85% right in sign). RPBE met it. Trends between faces are barely tested. No measured case had a halogen, a precursor or a large ligand, or was on Mo or a silicide.", "A random 162 steps were searched again on PET-MAD alone, about three times as hard and from another seed. In rev-vdW-DF2 its top was over 0.1 eV lower (about 14% of a typical barrier) in 24, and that much higher in 11. Only 10 of the lower ones were converged saddles that lead to the products, and those were at most 0.5 eV lower.", "As a test of the program alone, VASP made r²SCAN+rVV10 single points on the same structures for 1099 steps of smaller fragments without spin. Its barriers differed from our DFT code's by a mean 0.004 eV (0.6% of their mean size), and by at most 0.03."], "outcome": "The top is a saddle that was converged on DFT's forces, with a negative curvature along its mode. DFT relaxations from its two sides gave the structures before and after it. Those could stop at 0.05 eV/Å, so either may be a shelf and no true minimum.", "top_above_the_reactants_eV": {"rev-vdW-DF2": -0.13, "r²SCAN+rVV10": -0.2, "optB88-vdW": -0.15, "RPBE": 0.13, "range": "0.33 eV, 216% of their mean size (0.07 eV without RPBE)"}, "reaction_energy_eV": {"rev-vdW-DF2": -0.69, "r²SCAN+rVV10": -0.77, "optB88-vdW": -0.69, "RPBE": -0.48, "range": "0.29 eV, 44% of their mean size (0.08 eV without RPBE)", "signs": "agree"}, "rates": {"about": "By transition-state theory, at kT/h over the highest in free energy of the top and the two sides, with no tunnelling, diffusion or count of equivalent paths. Where two fragments meet, a constant is per site, and is to be multiplied by both coverages. The adsorbate's atoms vibrate harmonically on a rigid slab, with imaginary modes and those under 50 cm⁻¹ raised to that, which understates the entropy of what is loosely bound.", "°C": [200, 300, 400], "forward": {"rev-vdW-DF2_zero_point_change_to_the_top_eV": -0.08, "rev-vdW-DF2_prefactor_over_the_top_at_300_°C_per_s": "5.2e+11", "log10_rate_constant_per_s": {"rev-vdW-DF2": [13.0, 13.1, 13.1], "r²SCAN+rVV10": [13.0, 13.1, 13.1], "optB88-vdW": [13.0, 13.1, 13.1], "RPBE": [11.2, 11.3, 11.3], "range": [1.8, 1.8, 1.8], "range_without_RPBE": [0.0, 0.0, 0.0]}}, "backward": {"rev-vdW-DF2_zero_point_change_to_the_top_eV": -0.11, "rev-vdW-DF2_prefactor_over_the_top_at_300_°C_per_s": "7.1e+12", "log10_rate_constant_per_s": {"rev-vdW-DF2": [7.1, 8.4, 9.4], "r²SCAN+rVV10": [6.2, 7.7, 8.8], "optB88-vdW": [7.0, 8.4, 9.4], "RPBE": [7.4, 8.4, 9.1], "range": [1.2, 0.7, 0.6], "range_without_RPBE": [0.9, 0.7, 0.6]}}}, "in_rev-vdW-DF2": {"apart": {"hfac*": "O to 1 Rh (×2); C to 1 Rh (×2); C to 2 Rh", "HCOOH*": "O to 1 Rh", "HCOO*": "O to 1 Rh (×2)", "Hhfac*": "O to 1 Rh (×2); C to 1 Rh (×2); C to 2 Rh"}, "along_the_path": {"before": {"eV_against_the_top_on_the_structures_mesh": -0.03, "parting_O18–H19_Å": 1.06, "forming_O1–H19_Å": 1.45, "bonded": "O to 1 Rh (×2); C to 1 Rh (×2); C to 2 Rh; O to 2 Rh"}, "top": {"eV_against_the_top_on_the_structures_mesh": 0.0, "parting_O18–H19_Å": 1.22, "forming_O1–H19_Å": 1.2, "bonded": "O to 1 Rh (×2); C to 1 Rh (×2); C to 2 Rh; O to 2 Rh"}, "after": {"eV_against_the_top_on_the_structures_mesh": -0.02, "parting_O18–H19_Å": 1.45, "forming_O1–H19_Å": 1.06, "bonded": "O to 1 Rh (×2); C to 1 Rh (×2); C to 2 Rh; O to 2 Rh"}}, "at_the_top": {"bonds_to_the_slab_Å": {"O1–Rh(s)": [2.12], "C2–Rh(s)": [2.09], "C3–Rh(s)": [2.33, 2.38], "C5–Rh(s)": [2.13], "O6–Rh(s)": [2.01], "O15–Rh(s)": [2.2, 2.21]}, "own_bonds_Å": {"O1–C2": 1.37, "C2–C3": 1.46, "C3–C5": 1.47, "C5–O6": 1.33, "C5–C7": 1.54, "C7–F8": 1.36, "C7–F9": 1.36, "C7–F10": 1.35, "C2–C11": 1.53, "C11–F12": 1.36, "C11–F13": 1.36, "C11–F14": 1.35, "O15–C16": 1.28, "C16–O18": 1.26, "O1–H19": 1.2, "O18–H19": 1.22}, "bader_charge_e": -1.18, "bader_charges_e": {"O1": -1.06, "C2": 0.52, "C3": -0.12, "C5": 0.62, "O6": -0.97, "C7": 1.74, "F8": -0.64, "F9": -0.64, "F10": -0.61, "C11": 1.74, "F12": -0.64, "F13": -0.61, "F14": -0.64, "O15": -1.14, "C16": 1.58, "O18": -1.14}, "work_function_eV": {"clean": 5.37, "with_it": 5.43}, "d_band_centre_of_the_bonded_atoms_when_clean_eV": -1.69, "largest_move_of_a_slab_atom_Å": 0.12, "wavenumbers_cm-1": "538i 44 51 58 62 64 72 79 96 107 145 171 197 210 218 234 254 267 285 301 340 372 382 436 458 493 509 527 547 578 613 649 688 712 732 770 808 892 975 980 1020 1053 1068 1087 1100 1166 1196 1207 1227 1242 1309 1349 1364 1477 1630 2963 3081", "structure_Å": "O1 0.00 0.00 2.07; C2 1.37 -0.08 2.07; C3 2.00 -1.40 2.01; H4 3.01 -1.44 2.43; C5 1.27 -2.67 2.07; O6 -0.06 -2.76 1.99; C7 1.85 -3.70 3.06; F8 1.44 -4.97 2.77; F9 3.20 -3.71 3.08; F10 1.43 -3.42 4.31; C11 2.00 0.88 3.08; F12 1.61 2.17 2.86; F13 1.60 0.57 4.34; F14 3.35 0.85 3.07; O15 -1.98 2.79 1.74; C16 -2.12 2.28 2.90; H17 -2.99 2.63 3.49; O18 -1.36 1.43 3.45; H19 -0.59 0.80 2.74; Rh(s) -0.65 0.00 0.05; Rh(s) 2.09 0.03 0.11; Rh(s) 2.09 -2.74 0.10; Rh(s) -0.64 -2.73 0.07; Rh(s) -0.58 2.70 0.04; Rh(s) -3.40 2.69 0.05"}}, "notes": ["Whatever has over nine atoms other than H is in a wider cell than the rest. Each energy is taken against its own cell's clean slab.", "In rev-vdW-DF2, r²SCAN+rVV10, optB88-vdW the top lies below the reactants or the products, so the barrier is only the rise to the higher of those."], "notes_on_the_results": {"doubts": ["The minimum just before the top, with the reactants side by side, lies 0.16 eV below them apart, so the barrier from there is that much higher."]}, "run_times": ["a search for a fragment's poses with the learned potential PET-MAD (139 atoms): 1,335 s on 16 vCPUs (AMD EPYC).", "a search for a step's saddles with the learned potential PET-MAD (144 atoms): 1,491 s on 16 vCPUs (AMD EPYC).", "rev-vdW-DF2 search for a saddle and its ends in our DFT code, with the learned potential PET-MAD choosing the steps (144 atoms): 1,775 s on 16 vCPUs (AMD EPYC).", "rev-vdW-DF2 relaxation of a slab in our DFT code (125 atoms): 209 s on 16 vCPUs (Intel Xeon).", "a run of our DFT code that needed more memory, 2 runs (125 to 144 atoms): 594 to 912 s each on 16 vCPUs (Intel Xeon).", "rev-vdW-DF2 single point on a slab in our DFT code, with a search for lower electronic states, 2 runs (125 to 144 atoms): 429 to 1,073 s each on 32 vCPUs (AMD EPYC, Intel Xeon).", "r²SCAN+rVV10 single point on a slab in our DFT code, with a search for lower electronic states, 2 runs (125 to 144 atoms): 546 to 561 s each on 16 vCPUs (AMD EPYC, Intel Xeon).", "optB88-vdW single point on a slab in our DFT code, with a search for lower electronic states, 2 runs (125 to 144 atoms): 151 to 161 s each on 16 vCPUs (AMD EPYC).", "RPBE single point on a slab in our DFT code, with a search for lower electronic states, 2 runs (125 to 144 atoms): 220 to 285 s each on 16 vCPUs (Intel Xeon).", "rev-vdW-DF2 single point on a slab in our DFT code, with a search for lower electronic states (125 atoms): 210 s on 16 vCPUs (Intel Xeon).", "searches for saddles and their ends with a learned potential, and not DFT (144 atoms): 10 s on one shared H100.", "rev-vdW-DF2 force constants of an adsorbate by finite differences in our DFT code, 4 runs (144 atoms): 1,074 to 3,638 s each on 16 vCPUs (AMD EPYC, Intel Xeon)."]}